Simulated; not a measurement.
{"formula": "Ag3Bi3GeS8", "space_group": "R-3m", "property": "phonon spectrum", "method": {"name": "harmonic phonons by finite displacements in r²SCAN", "program": "Our DFT code for the forces and phonopy 4.13 for the interpolation, with our own scripts for the force constants and sums", "known_error": "In our tests of r²SCAN, 11 of 136 crystals with a measured structure had an imaginary mode, and in 7 crystals whose lowest mode was at 20i to 73i cm⁻¹, VASP's lay within 9 cm⁻¹ of it."}, "notes": ["The force constants are from frozen waves at 4 distinct wavevectors, on a superlattice that is at least 15 Å across.", "The LO–TO splitting is from Born charges and ε∞ found by perturbation theory in our DFT code with r²SCAN.", "The optical frequencies at Γ are without the shift of the longitudinal modes.", "The zone's boundary is listed only where a wave doubles the cell.", "The dispersion's lines are in the reciprocal axes of the conventional cell, and run from Γ up to the wave that doubles the primitive cell. A point with * is interpolated, which is least sure for the lowest branches, and can make a real mode imaginary. At ζ = 0 the longitudinal modes have their shift for that direction.", "A negative frequency is an imaginary one.", "Wavevectors q are in the reciprocal axes of the conventional cell.", "The vibrations are calculated without spin–orbit coupling, which can shift them with such heavy atoms.", "The remaining notes are on the crystal's structure and ground state.", "r²SCAN puts Cu's and Ag's filled d levels too high, so such a compound's gap is typically 0.6 to 1.1 eV too narrow, and can close."], "caution": "Some of these results are doubtful; see the notes after them.", "values": {"has_imaginary_modes": null, "highest_frequency_cm-1": 289, "optical_frequencies_at_gamma_cm-1": [30, 37, 37, 42, 56, 56, 61, 61, 64, 67, 67, 69, 69, 79, 96, 96, 96, 114, 146, 146, 154, 158, 158, 173, 173, 194, 197, 197, 202, 207, 212, 213, 213, 219, 219, 235, 235, 250, 267, 277, 277, 280], "highest_longitudinal_frequency_at_gamma_cm-1": 282, "frequencies_at_zone_boundary_cm-1": {"q = (1/2, 0, 1/2)": [-11, 26, 37, 38, 38, 49, 53, 53, 55, 62, 62, 63, 66, 67, 70, 79, 84, 85, 90, 93, 98, 102, 102, 116, 147, 153, 156, 181, 189, 203, 209, 210, 216, 224, 228, 235, 239, 240, 247, 248, 258, 261, 268, 271, 273], "q = (0, 0, 3/2)": [22, 22, 33, 39, 50, 50, 55, 55, 64, 64, 64, 65, 65, 74, 74, 75, 75, 80, 83, 87, 100, 102, 102, 127, 151, 151, 174, 186, 186, 212, 212, 212, 214, 214, 218, 231, 231, 233, 233, 238, 244, 273, 273, 275, 289], "q = (0, 1/2, 1)": [27, 34, 34, 41, 42, 53, 53, 57, 62, 63, 64, 65, 73, 73, 78, 78, 92, 102, 103, 103, 110, 111, 114, 146, 159, 174, 184, 194, 194, 197, 206, 209, 212, 224, 228, 230, 230, 233, 236, 242, 254, 255, 257, 271, 272]}, "dispersion_cm-1": {"(ζ, 0, 0)": {"ζ = 0": [0, 0, 0, 30, 37, 42, 42, 55, 56, 61, 63, 64, 67, 67, 69, 72, 79, 96, 96, 114, 134, 146, 154, 157, 158, 173, 173, 193, 197, 197, 202, 205, 207, 212, 213, 213, 219, 234, 235, 250, 254, 267, 277, 277, 280], "ζ = 3/4*": [34, 34, 38, 40, 48, 52, 54, 56, 60, 64, 64, 66, 68, 70, 73, 83, 84, 88, 98, 99, 104, 118, 129, 135, 156, 158, 169, 171, 189, 190, 194, 206, 211, 220, 222, 229, 230, 237, 243, 245, 247, 271, 272, 274, 283], "ζ = 3/2": [27, 34, 34, 41, 42, 53, 53, 57, 62, 63, 64, 65, 73, 73, 78, 78, 92, 102, 103, 103, 110, 111, 114, 146, 159, 174, 184, 194, 194, 197, 206, 209, 212, 224, 228, 230, 230, 233, 236, 242, 254, 255, 257, 271, 272]}, "(ζ, ζ, 0)": {"ζ = 0": [0, 0, 0, 30, 37, 42, 42, 55, 56, 61, 63, 64, 67, 67, 69, 72, 79, 96, 96, 114, 134, 146, 154, 157, 158, 173, 173, 193, 197, 197, 202, 205, 207, 212, 213, 213, 219, 234, 235, 250, 254, 267, 277, 277, 280], "ζ = 1/3*": [28, 30, 40, 41, 48, 52, 53, 57, 57, 61, 62, 66, 68, 71, 75, 87, 89, 97, 99, 103, 108, 119, 125, 128, 142, 160, 172, 179, 179, 195, 200, 201, 220, 223, 228, 232, 236, 242, 246, 248, 252, 262, 262, 270, 271], "ζ = 1/2": [27, 34, 34, 41, 42, 53, 53, 57, 62, 63, 64, 65, 73, 73, 78, 78, 92, 102, 103, 103, 110, 111, 114, 146, 159, 174, 184, 194, 194, 197, 206, 209, 212, 224, 228, 230, 230, 233, 236, 242, 254, 255, 257, 271, 272]}, "(0, 0, ζ)": {"ζ = 0": [0, 0, 0, 30, 37, 37, 42, 55, 55, 61, 61, 64, 67, 67, 69, 69, 81, 96, 96, 107, 114, 146, 146, 154, 158, 158, 173, 173, 193, 197, 197, 203, 207, 213, 213, 219, 219, 228, 235, 235, 250, 277, 277, 280, 282], "ζ = 3/4*": [14, 14, 31, 41, 44, 44, 44, 57, 57, 62, 62, 66, 66, 68, 68, 71, 81, 89, 89, 103, 106, 127, 127, 139, 150, 150, 180, 180, 187, 202, 202, 204, 210, 221, 221, 222, 222, 234, 234, 234, 248, 276, 276, 277, 287], "ζ = 3/2": [22, 22, 33, 39, 50, 50, 55, 55, 64, 64, 64, 65, 65, 74, 74, 75, 75, 80, 83, 87, 100, 102, 102, 127, 151, 151, 174, 186, 186, 212, 212, 212, 214, 214, 218, 231, 231, 233, 233, 238, 244, 273, 273, 275, 289]}}, "density_of_states": {"bin_width_cm-1": 20, "percent_of_modes": [1, 7, 12, 15, 8, 7, 3, 4, 5, 6, 7, 10, 7, 8, 1], "percent_imaginary": "<0.1"}, "mean_frequency_cm-1": null, "zero_point_energy_meV_per_atom": null, "vibrational_entropy_J_per_K_mol_atoms": null, "isochoric_heat_capacity_J_per_K_mol_atoms": null}, "structure": {"cell": {"a": 7.911, "c": 19.024}, "sites": [["Ag", "9d", 0.5, 0, 0.5], ["Bi", "9e", 0.5, 0, 0], ["Ge", "3a", 0, 0, 0], ["S", "6c", 0, 0, 0.2478], ["S", "18h", 0.1448, 0.8552, 0.0768]], "relaxed_in": "r²SCAN", "starting_structure": "a calculated one from the Alexandria database"}, "ground_state": {"method": "r²SCAN", "program": "our DFT code", "energy_above_hull_meV_per_atom": 74, "magnetic_order": "none"}, "notes_on_the_results": {"notes": ["It isn't settled whether any mode is imaginary. The lowest calculated mode is 11i cm⁻¹ at q = (1/2, 0, 1/2). That mode's stiffness is within the calculation's noise of zero. It has 70% of its kinetic energy on S and 26% on Bi. S moves furthest.", "The sums over the modes don't count as values, since they need every mode to be real, which is in doubt. With every imaginary mode taken as a real one of the same size, the sums over the zone give a mean frequency of 142 cm⁻¹, a zero-point energy of 26.3 meV per atom, and at 298 K an entropy of 40.2 and a heat capacity of 23.7 J/(K·mol of atoms)."]}, "run_times": {"this_property": ["Our DFT code, r²SCAN single point (15 atoms, 6×6×6 k-mesh): 49 s on 4 vCPUs (Intel Xeon).", "Our DFT code, r²SCAN single point, 49 runs: from 18 s (15 atoms, 6×6×6 k-mesh) to 2.7 min (30 atoms, 108 k-points) on 16 vCPUs, summing to 64 min.", "Our DFT code, r²SCAN DFPT permittivity and Born charges with their ground state (15 atoms, 5×5×5 k-mesh, further k-points of its own for the field's response): 86 s on 16 vCPUs (Intel Xeon).", "phonopy, phonon spectrum and thermal properties from given force constants (15 atoms): 3 s on 4 vCPUs (AMD EPYC).", "phonopy, phonon density of states from given force constants (15 atoms): 2 s on 4 vCPUs (AMD EPYC).", "phonopy, phonon dispersion from given force constants (15 atoms): 2 s on 4 vCPUs (AMD EPYC).", "Together these used 17 vCPU-hours."]}}